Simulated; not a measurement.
{"fragment": "I", "formula": "I", "covered_by": "(Cp)*, 3 in the cell, or 1.9 a nm²", "abbreviations": {"Cp": "cyclopentadienyl, C5H5"}, "face": "CoSi(100)", "about": "Part of a network of reactions for the thermal atomic layer deposition of CoSi on itself. The slab was cut from the crystal at rev-vdW-DF2's lattice (a = 4.419 Å), and is 7.5 Å thick, with its lowest 50% of atoms held and Co and Si outermost. In rev-vdW-DF2 it had the lowest surface energy, by only 1 to 3%, of 29 endings of 6 low-index faces that aren't polar, each in its smallest cell, at chemical potentials midway between those of the film's equilibria with its two neighbouring solids. In rev-vdW-DF2's tests of this slab with Cl, CO and an adatom, a finer k-mesh than the energies' moved an energy of adsorption by up to 0.008 eV (0.5%), a wider cell (where the site was the same) by 0.005 eV (0.3%), and more held layers by 0.01 eV (0.7%), where the percentages are of those energies' mean size. The clean slab has no moment in rev-vdW-DF2, but r²SCAN+rVV10 has a magnetic state that is 20 meV an atom lower, which isn't used.", "method": "Plane-wave PAW DFT in our DFT code. rev-vdW-DF2 made the structures and vibrations, from starts that learned potentials proposed, and r²SCAN+rVV10, optB88-vdW and RPBE are single points on those structures. optB88-vdW is close kin to rev-vdW-DF2, so their agreement shows little. RPBE has no dispersion, so it binds large fragments too weakly, to the slab and to each other. A star marks what is adsorbed. Energies are electronic, with no zero-point energy unless they say so. PET-MAD ran with D3 dispersion. The slab is Co64Si64, with its lowest 64 atoms held, in a cell of 1.56 nm² by 22.5 Å, with a dipole correction. Its k-mesh is 2×2 shifted for structures and 2×2 shifted for energies, which are extrapolated from a Gaussian smearing of 0.2 eV. Each energy had a search for lower electronic states. rev-vdW-DF2's also tested for a magnet, and the other methods have spin only where it found one. In a bond or a structure the slab's atoms are marked (s) and the layer's (l), and z is from the slab's highest atom under the layer alone. Atoms count as bonded within 1.22 times the sum of their covalent radii plus 0.1 Å, and hollows of different stacking aren't told apart. Wavenumbers are with the slab held still, so by the reduced mass the stretch of a bond to one of its atoms is too low, by up to about half where that atom is much the lighter. The layer is held still too, so the stretch of a heavy atom's bond to one of its light atoms can be several times too low. The layer's copies are spectators, and whatever the equation names is added to them. Every structure has that same count, which stay whole on the slab but are arranged anew, and its energy is taken against the layer alone, as its own search arranged it, which needn't be the lowest way. What is added can squeeze the spectators into the rest of a small cell, which can cost more than on a wide face at this coverage. Only a metal atom that is added, bare or in a complex, may bond to spectators, and not if one of its ligands is their like. Any other bond to one counts as another species, and so as another step. Whether such a layer would form, or last at a process's temperature, isn't tested here.", "the_layer_alone_in_rev-vdW-DF2": {"copies_by_their_bonds": {"C to 1 Co (×2); C to 1 Si": 3}}, "known_errors": ["Against 9 binding energies of H, O and small molecules on Ru, Rh and Ir, derived from measurements, the mean absolute error was 0.33 eV (29% of the mean size) in rev-vdW-DF2, 0.49 (43%) in r²SCAN+rVV10, 0.33 (29%) in optB88-vdW and 0.29 (25%) in RPBE. In rev-vdW-DF2, all of them were too strong. RPBE's error is mostly that of NH₃ and two alkanes, which it binds too weakly or not at all. In rev-vdW-DF2, 7 differences between them of over 0.2 eV (0.61 on average) were 25% off, and 100% had the right sign. So rev-vdW-DF2 missed our pass mark (0.2 eV and 25%, with differences under 50% off and 85% right in sign). Trends between faces are barely tested. No measured case had a halogen, a precursor or a large ligand, or was on Mo or a compound.", "That check is of clean faces. Among spectators only two values were checked, water's binding among O on Ru and CO's barrier to burning among O on Rh (with 0.44 of a layer, against the measured 0.5), and the mean absolute error was 0.18 eV (20% of the mean size) in rev-vdW-DF2, 0.33 (37%) in r²SCAN+rVV10, 0.18 (21%) in optB88-vdW and 0.27 (30%) in RPBE. These are too few for a pass.", "A lower arrangement may exist. A fragment that is no step's reactant has seldom had such a start.", "Of 161 random states and tops on covered faces, a search twice as long from another seed found one lower by over 0.1 eV for 29 (18%), by 1.12 eV at most, and only a higher one for 25. It found one for 1 of the 2 that had none.", "In 14 random cases with no spin in the narrower cells, VASP's r²SCAN+rVV10 gave the saddles' heights over their two ends within 0.008 eV of this program's on average (1.0% of their mean size), and 0.04 eV at worst."], "search": "The learned potential PET-MAD relaxed 72 starts, and then 32 changes to the lowest. Some were set aside, as it bonded to a spectator (6 starts). Another learned potential relaxed the lowest again. DFT relaxed 4 of the proposed structures.", "reaction": "I(g) → I*", "its_energy_eV": {"covered": {"rev-vdW-DF2": -2.8, "r²SCAN+rVV10": -2.87, "optB88-vdW": -2.82, "RPBE": -2.23, "range": "0.64 eV, 24% of their mean size (0.07 eV without RPBE)", "signs": "agree"}, "clean": {"rev-vdW-DF2": -2.7, "r²SCAN+rVV10": -2.79, "optB88-vdW": -2.69, "RPBE": -2.19}}, "rise_from_the_clean_face_eV": {"rev-vdW-DF2": -0.1, "r²SCAN+rVV10": -0.08, "optB88-vdW": -0.13, "RPBE": -0.04, "range": "0.09 eV, of values near zero (0.05 eV without RPBE)", "signs": "agree"}, "in_rev-vdW-DF2": {"bonded": "I to 1 Co and 1 Si", "bonded_on_the_clean_face": "I to 1 Co and 1 Si", "bonds_to_the_slab_Å": {"I1–Co(s)": [2.58], "I1–Si(s)": [2.93]}, "bader_charge_e": -0.36, "work_function_eV": {"the_layer_alone": 4.33, "with_it": 4.54}, "wavenumbers_cm-1": "25 34 111", "to_the_nearest_spectators_Å": ["I1–H(l) 3.75", "I1–H(l) 3.99", "I1–H(l) 6.23"], "structure_Å": "I1 0.00 0.00 2.36; Si(s) -1.40 0.73 -0.11; Co(s) 0.74 -0.34 -0.09; H(l) -1.09 -3.57 2.64; H(l) 3.99 0.10 2.38; H(l) -4.75 -4.01 2.74"}, "notes": ["Some of the clean face's values are from a cell of another width."], "run_times": ["a search for a fragment's layers with the learned potential PET-MAD (228 atoms): 5,561 s on 16 vCPUs (AMD EPYC).", "anneals by molecular dynamics, and relaxations with a learned potential, and not DFT (158 atoms): 165 s on one shared H100.", "relaxations with a learned potential, and not DFT, 2 runs (158 to 159 atoms): 2 s each on one shared H100.", "rev-vdW-DF2 relaxation of a slab in our DFT code, 8 runs (158 to 159 atoms): 148 to 310 s each on 16 vCPUs (AMD EPYC, Intel Xeon).", "rev-vdW-DF2 single point on a slab in our DFT code, with a search for lower electronic states, 4 runs (158 to 159 atoms): 40 to 3,862 s each on 16 vCPUs (AMD EPYC, Intel Xeon).", "a search for a fragment's poses with the learned potential PET-MAD (129 atoms): 122 s on 16 vCPUs (Intel Xeon).", "a search for a fragment's poses among spectators with the learned potential PET-MAD (159 atoms): 496 s on 16 vCPUs (Intel Xeon).", "r²SCAN+rVV10 single point on a slab in our DFT code, with a search for lower electronic states, 2 runs (158 to 159 atoms): 230 to 244 s each on 16 vCPUs (AMD EPYC).", "optB88-vdW single point on a slab in our DFT code, with a search for lower electronic states, 2 runs (158 to 159 atoms): 48 to 54 s each on 16 vCPUs (AMD EPYC).", "RPBE single point on a slab in our DFT code, with a search for lower electronic states, 2 runs (158 to 159 atoms): 31 to 68 s each on 16 vCPUs (AMD EPYC, Intel Xeon).", "rev-vdW-DF2 force constants of an adsorbate by finite differences in our DFT code (159 atoms): 163 s on 16 vCPUs (AMD EPYC)."]}